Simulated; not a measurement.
{"formula": "Ba3Al2Sn2", "space_group": "Immm", "property": "vacancy", "of": {"defect": "Al vacancy", "charge": 0}, "method": {"name": "r²SCAN supercell, relaxed in a fixed cell", "program": "dft", "known_error": "In 25 pure metals the vacancy's energy was 0.3 eV from the measured one on average and up to 1.1 eV off; no alloy or metallic compound was checked, and of magnetic compounds only two oxides, whose O vacancies were 0.3 and 0.9 eV too high."}, "notes": ["It is in a supercell of 56 atoms that repeats every 10.6 Å.", "Its cell was run without spin, so no moment was looked for.", "In the compound the chemical potential of Al is at most its element's, and wherever it is lower, the vacancy costs less by as much.", "The values leave out spin–orbit coupling."], "values": {"formation_energy_with_its_atom_put_in_its_element_eV": 1.46, "the_same_with_no_atom_moved_eV": 1.62, "element_as": "fcc Al (space group Fm-3m)", "change_of_net_moment_muB": null}, "structure": {"cell": {"a": 4.614, "b": 5.286, "c": 20.721}, "sites": [["Ba", "2a", 0, 0, 0], ["Ba", "4j", 0.5, 0, 0.182], ["Al", "4i", 0, 0, 0.4385], ["Sn", "4j", 0.5, 0, 0.3644]], "relaxed_in": "r²SCAN", "starting_structure": "a measured one from the Crystallography Open Database"}, "ground_state": {"method": "r²SCAN", "program": "dft", "energy_above_hull_meV_per_atom": 0, "magnetic_order": "none"}, "notes_on_the_results": {"notes": ["Relaxing moves the nearest atoms: 1 Al by 0.06 Å outwards; 2 Sn by 0.12 Å outwards.", "A learned potential (PET-OMat) gave DFT its first guess, and found no other low minimum by pushing the atoms around this vacancy."]}, "run_times": {"this_property": ["The learned potential PET-OMat, relaxations of a supercell with a vacancy (55 atoms, 1 defect position): 24 s on 16 vCPUs (Intel Xeon).", "r²SCAN relaxation in a fixed cell, 2 runs (12 k-points, 4 steps): 41 s (56 atoms) and 53 s (55 atoms) on 16 vCPUs (AMD EPYC).", "r²SCAN single point, 3 runs: from 24 s (55 atoms, 12 k-points) to 1.8 min (55 atoms, 108 k-points) on 16 vCPUs (AMD EPYC), summing to 2.7 min.", "r²SCAN single point (7 atoms, 96 k-points): 12 s on 4 vCPUs (AMD EPYC).", "Together these used 75 vCPU-minutes.", "Its runs, timed or not, include those on the perfect crystal, but not any shared ones behind its element's energy."]}}